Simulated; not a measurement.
{"formula": "CrF3", "space_group": "R-3c", "property": "relaxed structure and ground state", "method": {"name": "HSEsol", "program": "dft", "in_general": "The crystal is relaxed with density functional theory in a plane-wave PAW code, using HSEsol, a hybrid of PBEsol with a quarter of exact exchange at short range, with spin. DFT starts from a learned potential's guess (PET-MAD or PET-OMat) where that lies near the starting structure, and from the starting structure too where the guess goes far. A few collinear magnetic orders are tried wherever a moment survives, and the relaxation keeps the starting symmetry unless such an order lowers it. All this is at 0 K, for perfectly ordered crystals, without zero-point energy, spin–orbit coupling, a Hubbard U or long-range dispersion forces. Here r²SCAN relaxes each crystal first and searches its magnetic orders. HSEsol then relaxes it again on a coarser k-mesh, and its energy is corrected to the usual mesh by the change that r²SCAN shows between the two. In HSE06, where we tested it, that leaves an error of about 2 meV per atom in an insulator, and up to 20 in a metal. Where both functionals give a crystal no moments and a gap of over 0.15 eV, and r²SCAN shows that the coarser mesh displaces its structure, that is corrected in the same way.", "caveats": ["HSEsol keeps HSE06's screening length, which HSE06's authors chose partly by its agreement with 13 solids' measured band gaps, and this crystal may have been among them."]}, "values": {"volume_Å3_per_atom": 11.86, "density_g_per_cm3": 3.82, "formation_energy_eV_per_atom": -3.069, "band_gap_eV": 5.13, "least_direct_gap_eV": 5.13, "magnetic_order": "antiferromagnetic", "net_spin_moment_μB_per_formula_unit": 0.0, "largest_atomic_spin_moment_μB": 2.39}, "structure": {"cell": {"a": 5.009, "c": 13.096}, "sites": [["Cr", "6b", 0, 0, 0], ["F", "18e", 0.3931, 0, 0.25]], "relaxed_in": "HSEsol", "starting_structure": "a measured one from the Crystallography Open Database", "before_relaxation": {"space_group": "R-3c", "cell": {"a": 4.986, "c": 13.214}, "sites": [["Cr", "6b", 0, 0, 0], ["F", "18e", 0.3847, 0, 0.25]]}}, "measured": ["Measured at an unlisted temperature: a = 4.986 Å and c = 13.214 Å (Acta Crystallographica B, 2004; COD 2102652). The relaxed volume is the same. In the measured cell, the relaxed fractional coordinates put every atom within 0.05 Å of its measured place."], "notes_on_the_results": {"notes": ["Relaxed CrF₃: space group R-3c, 8 atoms in the primitive cell, 11.86 Å³ per atom, 3.82 g/cm³", "Neighbours: Cr has 6 F at 1.89 Å [CrF₆ octahedron]. F has 2 Cr at 1.89 Å (147° apart). The shortest Cr–Cr distance is 3.62 Å.", "Formation energy: −3.069 eV per atom, from antiferromagnetic bcc Cr (space group Im-3m) and F₂ molecules.", "Magnetism: antiferromagnetic, with no net moment. Spins are opposed in all of the Cr–Cr pairs at 3.62 Å and in none at 5.01 Å. The spins form alternating (001) layers, 2.2 Å apart. The pairs that F bridges at over 140° are Cr–F–Cr at 3.62 Å (147°), all opposed. The moments within atomic spheres, whose radii are about 0.4 of each atom's shortest bond and so grow with it, are Cr ±2.39 μB. r²SCAN searched the magnetic orders from seven collinear starts, and its best with opposed spins was then relaxed in HSEsol, as were parallel spins. In HSEsol it lies 20 meV per Cr below them. In r²SCAN itself, the best order with opposed spins lies 12.6 meV per Cr below parallel spins.", "r²SCAN had relaxed the crystal to 11.70 Å³ per atom.", "Band gap (HSEsol): 5.13 eV, direct, at the zone-boundary point k = (0, 0.5, 1). The conduction bands are as low at Γ, to within 0.01 eV. On this structure r²SCAN's gap is 2.98 eV, and direct. Here k is in the reciprocal axes of the conventional cell."]}, "run_times": {"this_calculation": ["The learned potential PET-OMat, first guess at the structure, which DFT may not use (8 atoms): 12 s on 4 vCPUs (Intel Xeon).", "r²SCAN single point, 14 runs: from 3 s (8 atoms, 50 k-points, spin-polarised) to 13 s (8 atoms, 432 k-points, spin-polarised) on 4 vCPUs, summing to 97 s.", "r²SCAN relaxation, 2 runs (8 atoms, spin-polarised, 7 steps): 5 s (100 k-points) and 7 s (108 k-points) on 4 vCPUs (AMD EPYC).", "HSEsol single point, 5 runs (8 atoms, spin-polarised): from 9 s (4×4×4 k-mesh) to 45 s (50 k-points) on 16 vCPUs, summing to 1.8 min.", "PBEsol+U single point, 2 runs (8 atoms, 3×3×3 k-mesh, spin-polarised): 2 s each on 4 vCPUs (AMD EPYC).", "HSEsol relaxation, 2 runs (8 atoms, 50 k-points, spin-polarised, 6 steps): 3.2 to 3.5 min each on 16 vCPUs (Intel Xeon).", "r²SCAN single point with band energies (8 atoms, 432 k-points, bands at 91 k-points, spin-polarised): 7 s on 16 vCPUs (AMD EPYC).", "r²SCAN single point with band energies (8 atoms, 432 k-points, bands at 23 k-points, spin-polarised): 8 s on 4 vCPUs (AMD EPYC).", "Together these used 2.4 vCPU-hours."]}}